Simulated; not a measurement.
{"film": "amorphous Ga–Zn oxide (Ga:Zn = 1:5)", "defect": "one added H", "method": "Plane-wave PAW DFT in VASP 6.6.1, with the potentials In_d, Ga_d_GW, Zn, O and H, at 450 eV, in a periodic amorphous cell of about 72 metal atoms, made self-consistent at the one k-point (¼, ¼, ¼). Each run begins with a rough one in PBEsol, which in a charged cell gives a BRMIX warning, as it starts from neutral atoms. Every run is a single point at a structure that r²SCAN relaxed in our DFT code, in a cell that a learned potential had quenched. A defect's structure is a minimum from a search about one site. It needn't be the lowest there, nor its charge the stable one. The cell has one defect for about 100 O, and a uniform background cancels any charge. Its O are matched to the perfect film's by the least movement, which also names any vacant site, and a distance from the defect is from the nearest of that site and its H. r²SCAN and LAK are meta-GGAs, and HSE06 is a screened hybrid. A shift is a core electron's binding energy, as XPS sees it, less its element's mean in the perfect cell. An initial-state shift has no hole, and is that of the depth of r²SCAN's 1s level, for the metals too. A shift with the hole comes from the cost in total energy of taking an electron from one atom's O 1s, In 3d, Ga 2p or Zn 2p shell and out of the cell, while the valence electrons relax, without spin, and the atoms and the other core electrons are held. That cost less the 1s level's depth is set against its mean over eight O, or two atoms of that metal, drawn at random from the perfect cell, and the difference is added to the initial-state shift. A defect's cell is aligned with the perfect one on the levels of the half of the atoms that lie furthest from the defect. The atoms described are any hydroxyl's O, the nearest metal to any H on metal and, where electrons are trapped, the nearby metal or pair of metals whose spheres gain most s electrons in r²SCAN. Beside an H, those must also match the metals that hold the electrons in our DFT code. If that leaves no O or no metal, the most changed one is added, which is that within 4 Å whose 1s level the defect moves most, up or down. In, Ga and Zn count as bonded to O within 2.65, 2.35 and 2.5 Å, and to H within 2.45, 2.2 and 2.25, and H to O within 1.3.", "film's_making": "The film is modelled by 7 cubic, periodic and stoichiometric cells of 150 atoms, with no surface and no hydrogen of their own. A learned potential cooled each from a melt, at 30 K/ps from 1,900 to 700 K, at no pressure. Most compositions were cooled more slowly, but those like this one then tend to crystallise. 1 more of this film's cells was dropped for beginning to crystallise. r²SCAN relaxed the cells to zero pressure, though a cube keeps a shear stress of about 1 GPa, and aged them: it put a vacancy (neutral, and +2) or a proton at each O, or a hydride beside each metal atom, relaxed, undid that and relaxed again, and kept any form that was over 0.04 eV lower with no O–O or metal–metal bond. A wider search can still find lower ones. A sputtered or ALD film isn't made so, and its structure may differ.", "known_errors": "An initial-state shift can have the wrong sign beside a defect: in our first 450 or so defects, r²SCAN's hole added 0.4 to 1.0 eV at a hydroxyl, and took 0.3 to 1.0 eV from a metal with trapped electrons, 0.2 ± 0.1 from a hydride's metal and 0.1 ± 0.2 from an O beside a vacancy. Beside a charged defect that was alone, with no free carriers, the shifts would be roughly 0.2 eV higher for each positive charge and lower for each negative one, which can be 100% of them, and that isn't added. The few drawn atoms leave the zero of the shifts with a hole unsure by about 0.04 eV, or 8% of a shift of 0.5 eV. In five defects' cells, a cutoff of 600 eV or four k-points moved r²SCAN's shifts by at most 0.01 eV, or 2% of their mean size. Between gases, such shifts were within about 5% of those of PySCF with all electrons, though each metal had only two or three gases. No larger cell was tried, and no second code has repeated a film.", "lab_check": "Against hydroxyls' measured O 1s shifts in eight crystalline hydroxides and oxyhydroxides, r²SCAN's were 14% (0.16 eV) off on average, mostly too small, which passes our bar of 25%. LAK's and HSE06's were 12% off. In amorphous InGaZnO₄, ZnGa₂O₄ and ZnAl₂O₄, seven separations of O 1s from a metal's line, less the same in that metal's own oxide, were 92% (0.23 eV) off in r²SCAN, which misses that bar, though the sources themselves scatter by 0.1 to 0.3 eV. The shifts of metal–metal bonds in GaSe and InSe had the right sign and were 33% too small, but are too few for a test. No shift at a vacancy or a hydride was checked.", "series": "XPS shifts: added H atoms in amorphous Ga–Zn oxide (Ga:Zn = 1:5)", "cell": {"name": "cell 3, site 84", "atoms_with_no_defect": "Ga12 Zn60 O78", "side_Å": 12.41, "film's_density_g/cm³": 5.27}, "charge": "+1", "hydrogen_is": "a hydroxyl", "atoms_within_4_Å_of_the_defect_or_described_below,_by_their_numbers_in_this_cell,_xyz_in_Å": "H 150: 0.00 0.00 0.00; O 92: -0.11 -0.78 0.56; Ga 9: 0.36 -2.44 -0.32; Zn 20: 1.00 -0.72 2.30; O 141: -2.51 0.51 -1.07; O 72: 0.72 2.64 0.81; Zn 24: -2.44 -1.31 -0.72; Zn 39: -1.90 -0.73 2.02; O 124: -1.74 1.24 1.91; Zn 23: -2.30 1.96 0.13; O 84: 1.90 -2.11 -1.22; O 115: -1.08 -2.52 -1.45; Zn 34: -0.14 2.21 2.45; O 107: 2.61 -1.40 1.51; Zn 37: 2.57 2.29 0.44; O 87: 3.24 0.81 -1.01; Zn 31: 3.33 -1.03 -0.37; O 125: -2.44 -2.46 1.11; O 129: -0.56 -1.59 3.24; O 100: 0.86 0.82 3.49; O 95: 0.84 -3.66 0.95; Zn 54: 2.55 0.72 -2.84", "atoms": [{"line": "O 1s of atom 92", "is": "a hydroxyl's O", "neighbours_(and_how_many_O_each_metal_has)": "Ga at 1.93 Å (4 O), Zn at 2.07 Å (4 O), Zn at 2.31 Å (5 O); H at 0.969 Å", "from_the_defect_Å": 0.97, "in_the_perfect_film": "Ga at 1.84 Å (4 O), Zn at 1.94 Å (4 O), Zn at 2.08 Å (5 O), Zn at 2.32 Å (5 O)", "moved_from_there_Å": 0.2, "initial-state_shift_in_r²SCAN_eV": 1.42, "of_which_the_change_from_the_perfect_film_eV": 1.87, "shift_with_the_hole_eV": {"r²SCAN": 2.24, "LAK": 2.37, "HSE06": 2.3}}, {"line": "Ga 2p of atom 9", "is": "the most changed metal within 4 Å", "neighbours": "O at 1.82, 1.82, 1.83 and 1.93 Å; nearest metal Zn at 3.04 Å", "from_the_defect_Å": 2.48, "in_the_perfect_film": "O at 1.84, 1.84, 1.86 and 1.86 Å; nearest metal Zn at 2.84 Å", "moved_from_there_Å": 0.09, "initial-state_shift_in_r²SCAN_eV": 0.56, "of_which_the_change_from_the_perfect_film_eV": 0.54, "shift_with_the_hole_eV": {"r²SCAN": 0.66, "LAK": 0.66, "HSE06": 0.68}}], "other_atoms_within_4_Å": {"columns": "the atom (and its neighbours), its distance from the defect in Å, its initial-state shift in r²SCAN, and the change in that from the perfect film, in eV", "rows": ["Zn 20 (4 O) 2.61 0.49 0.26", "O 141 (Zn3) 2.77 -0.29 0.22", "O 72 (Zn3) 2.86 -0.36 0.18", "Zn 24 (4 O, was 5 O) 2.86 0.51 0.23", "Zn 39 (5 O) 2.86 0.44 0.27", "O 124 (GaZn3) 2.86 0.19 0.13", "Zn 23 (4 O) 3.03 0.08 0.10", "O 84 (Ga2Zn) 3.09 0.27 0.14", "O 115 (Ga2Zn) 3.10 0.55 0.23", "Zn 34 (4 O) 3.30 -0.17 0.08", "O 107 (GaZn3) 3.33 0.36 -0.06", "Zn 37 (4 O) 3.47 -0.25 0.05", "O 87 (Zn4) 3.49 0.33 0.03", "Zn 31 (4 O) 3.50 0.22 0.02", "O 125 (GaZn3) 3.64 0.56 0.34", "O 129 (Zn5) 3.65 0.03 0.30", "O 100 (Zn4) 3.69 0.26 0.07", "O 95 (Ga3) 3.87 0.52 0.18", "Zn 54 (4 O) 3.88 0.14 0.01"]}, "initial-state_shifts_in_r²SCAN_of_the_cell's_77_O_other_than_a_hydroxyl's": {"mean_change_from_the_perfect_film_of_the_11_within_4_Å_eV": 0.16, "greatest_eV": {"here": 0.91, "at_the_same_sites_in_the_perfect_film": 0.77}, "number_over_+0.8_eV": {"here": 1, "at_the_same_sites_in_the_perfect_film": 0}}, "rough_addition_to_the_shifts_beside_the_defect_if_it_were_alone,_with_no_background_or_free_carriers,_as_a_point_charge_in_the_film's_calculated_static_permittivity_eV": 0.24, "mean_seconds_for_one_hole_on_16_vCPUs,_with_the_last_two_starting_from_r²SCAN's_orbitals": {"the start in PBEsol": 176, "r²SCAN": 222, "LAK": 346, "HSE06": 2056}, "run_times": ["r²SCAN ground state, with core levels and field gradients, in VASP, 2 runs (150 to 151 atoms): 329 to 756 s each on 16 vCPUs (AMD EPYC, Intel Xeon).", "single points with a core hole in r²SCAN, then LAK, then HSE06, in VASP, 2 runs (151 atoms): 2,749 to 2,852 s each on 16 vCPUs (AMD EPYC).", "LAK ground state, with core levels and field gradients, in VASP (151 atoms): 694 s on 16 vCPUs (AMD EPYC).", "HSE06 ground state, with core levels and field gradients, in VASP (151 atoms): 3,018 s on 16 vCPUs (AMD EPYC)."]}